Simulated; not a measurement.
{"formula": "Ca2HfZrSb4", "space_group": "P2/m", "property": "relaxed structure and formation energy", "method": {"name": "r²SCAN+rVV10", "program": "dft"}, "notes": ["A learned potential took the relaxation's first steps, and DFT finished it. No distortion of lower symmetry was looked for, except any that an order of spins or orbitals brings, so the crystal may be unstable against one.", "The values with spin–orbit coupling rest on a further run, with no atom moved. All the others leave it out.", "The hull is built from a list of measured and predicted phases of these elements, in the same method. Most of those were relaxed by a learned potential and then loosely by DFT, which in a few left the potential's cell as it was.", "In our tests the cohesive energies of 22 transition metals missed by 0.4 eV per atom on average, and a compound carries its elements' errors in proportion.", "The states at the Fermi level are averaged over about 0.1 eV.", "A label such as Ca1 counts that element's sites, in the structure's order.", "Our list of phases has no other structure of this formula, so none was compared."], "values": {"formation_energy_eV_per_atom": -0.953, "energy_above_hull_meV_per_atom": 0, "cohesive_energy_eV_per_atom": 4.49, "band_gap_eV": 0.0, "states_at_fermi_level_per_eV_per_atom": 0.19, "unenhanced_sommerfeld_coefficient_mJ_per_K2_per_mol_of_atoms": 0.45, "density_g_per_cm3": 6.26, "volume_Å3_per_atom": 27.76, "magnetic_order": "none", "formation_energy_with_spin_orbit_eV_per_atom": -0.956, "band_gap_with_spin_orbit_eV": 0.0, "states_at_fermi_level_with_spin_orbit_per_eV_per_atom": 0.19, "dimensions_of_bonding": 3, "is_polar": false, "nearest_neighbours_Å": {"Hf–Sb": 2.92, "Zr–Sb": 2.94, "Ca–Sb": 3.13}, "neighbours": {"Ca1": "6 Sb at 3.13 Å [octahedron, angles 84 to 96°]", "Ca2": "6 Sb at 3.14 Å [octahedron, angles 84 to 96°]", "Hf": "6 Sb at 2.92 Å [octahedron]", "Zr": "6 Sb at 2.94 Å [octahedron]", "Sb1": "2 Hf at 2.92 Å, 1 Zr at 2.94 Å and 3 Ca (1 at 3.13 and 2 at 3.14 Å)", "Sb2": "1 Hf at 2.92 Å, 2 Zr at 2.94 Å and 3 Ca (2 at 3.13 and 1 at 3.14 Å)"}, "lowest_mixture_of_other_formulas": [{"formula": "CaHfSb2", "space_group": "R-3m", "share_of_atoms": 0.5, "formation_energy_eV_per_atom": -0.911, "structure_is_from": "Alexandria"}, {"formula": "CaZrSb2", "space_group": "R-3m", "share_of_atoms": 0.5, "formation_energy_eV_per_atom": -0.996, "structure_is_from": "Alexandria"}], "energy_above_that_mixture_meV_per_atom": 0}, "structure": {"cell": {"a": 7.278, "b": 4.196, "c": 7.664, "beta": 108.41}, "sites": [["Ca", "1a", 0, 0, 0], ["Ca", "1e", 0.5, 0.5, 0], ["Hf", "1f", 0, 0.5, 0.5], ["Zr", "1g", 0.5, 0, 0.5], ["Sb", "2m", 0.2401, 0, 0.7262], ["Sb", "2n", 0.2554, 0.5, 0.2726]], "relaxed_in": "r²SCAN+rVV10", "before_relaxation": {"source": "a calculated one from the Alexandria database", "space_group": "P2/m", "cell": {"a": 7.291, "b": 4.215, "c": 7.748, "beta": 108.26}, "sites": [["Ca", "1a", 0, 0, 0], ["Ca", "1e", 0.5, 0.5, 0], ["Hf", "1f", 0, 0.5, 0.5], ["Zr", "1g", 0.5, 0, 0.5], ["Sb", "2m", 0.2398, 0, 0.7256], ["Sb", "2n", 0.2557, 0.5, 0.2731]]}}, "notes_on_the_results": {"notes": ["The formation energy is relative to fcc Ca, hcp Hf, ω-Zr (lower in r²SCAN+rVV10 than its usual form) and rhombohedral Sb.", "No lower state came from starting with parallel or opposed spins.", "Its electrons could fill whole bands, but these overlap the next by at least 1.08 eV."], "on_the_method": {"known_error": "On compounds with a large volume per atom in our tests, it missed measured formation enthalpies by 0.06 eV per atom and volumes by 1.7% on average. Its competing phases and elements may have used any of our builds. Put on one zero, their energies agreed within 0.13 meV per atom in nine of ten, but about one magnetic run in fifty ended in another state."}}, "run_times": {"relaxation_and_ground_state": ["The learned potential PET-MAD, first guess at the structure, which DFT may not use (8 atoms): 16 s on 4 vCPUs (AMD EPYC).", "r²SCAN+rVV10 single point, 4 runs (8 atoms): from 12 s to 14 s (both of those: 144 k-points, light settings) on 4 vCPUs (AMD EPYC), summing to 52 s.", "r²SCAN+rVV10 single point, 7 runs: from 9 s (8 atoms, 144 k-points, spin-polarised, light settings) to 24 s (16 atoms, 80 k-points, spin-polarised, light settings) on 16 vCPUs, summing to 98 s.", "r²SCAN+rVV10 relaxation, 2 runs (8 atoms): 13 s (168 k-points, 5 steps) and 20 s (384 k-points, 4 steps) on 16 vCPUs (AMD EPYC).", "r²SCAN+rVV10 single point with band energies (8 atoms, 200 k-points, bands at 311 k-points): 15 s on 16 vCPUs (AMD EPYC).", "r²SCAN+rVV10 single point with density of states (8 atoms, 96 k-points, 768-point k-mesh for the density of states): 11 s on 16 vCPUs (AMD EPYC).", "r²SCAN+rVV10+SOC single point with density of states (8 atoms, 96 k-points, 768-point k-mesh for the density of states): 52 s on 16 vCPUs (AMD EPYC).", "Together these used 60 vCPU-minutes."]}}